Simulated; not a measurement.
{"formula": "Y2MgCo5B2", "space_group": "P4/mbm", "property": "a calculation that gave no result", "of": {"calculation": "magnetocrystalline anisotropy", "settings": {"functional": "r2SCAN", "self-consistent": false}}, "method": {"name": "magnetocrystalline anisotropy, for the crystal as relaxed in r²SCAN", "program": "dft"}, "notes": ["The remaining notes are on the crystal's structure and ground state.", "r²SCAN puts the magnetic metals Cr, Fe and Co too low in energy beside many of their compounds, so one that has been made can seem unstable, most of all where that element is among its competing phases.", "r²SCAN can give a metal moments that are too large, or that the real one lacks, and can choose the wrong order."], "caution": "The crystal's structure or ground state is in some doubt; see the notes after the results.", "structure": {"cell": {"a": 9.218, "c": 3.035}, "sites": [["Y", "4g", 0.1781, 0.6781, 0], ["Mg", "2a", 0, 0, 0], ["Co", "2c", 0, 0.5, 0.5], ["Co", "8j", 0.0694, 0.2367, 0.5], ["B", "4g", 0.3829, 0.8829, 0]], "relaxed_in": "r²SCAN", "starting_structure": "a guess, made by putting other elements into a known structure and scaling its cell"}, "ground_state": {"method": "r²SCAN", "program": "dft", "energy_above_hull_meV_per_atom": 150, "magnetic_order": "ferrimagnetic", "kind_of_order_is_decided_in_this_method": false}, "notes_on_the_results": {"notes": ["The anisotropy is not settled, since the spins' response to spin–orbit coupling comes out unstable. An unstable response may be the method's fault, or the calculated collinear order may be no minimum.", "The remaining notes are on the crystal's structure and ground state.", "The magnetic order is undecided, since the lowest states are too close to rank with confidence."]}, "run_times": {"this_calculation": ["r²SCAN single point with force-theorem magnetic anisotropy, stopped by an error, 3 runs (20 atoms, 162 k-points, spin-polarised): 2.4 to 3.4 min each on 16 vCPUs, summing to 8.8 min."]}}